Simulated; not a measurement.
{"material": "amorphous SiO₂/largely crystalline HfO₂ with an oxide layer of 50% Cs and 50% Sc", "family": "dipole layers between amorphous silica and largely crystalline hafnia", "design": {"dopant": "Cs", "codopant": "Sc", "share": 50}, "added_cations_1e14_per_cm2": {"Cs": 3.63, "Sc": 3.63}, "method": "Learned potentials made this structure. NEP89 quenched the two films, and PET-MAD relaxed them, and then, with every mass set to 25 u, melted the middle of the stack at 5000 K, held it at 3200 K for 4.5 ps, cooled it to 1400 K in 9 ps and then to 100 K, and relaxed it. r²SCAN at 500 eV (PAW, Γ point, dipole correction) then relaxed it for up to 12 steps, towards 0.12 eV/Å. Atoms tagged 0 stayed where the potentials put them, and those tagged 2 moved as one body. The undoped stacks' and crystalline oxides' values were calculated beforehand in the DFT code, with the same PAW files. A threshold shift is the vacuum step of a blank, which is the same stack with a layer of HfO₂, less this stack's.", "check_against_measurements": "This method missed its check: for six elements, differences between mean shifts were 0.32 V off, where 0.25 was allowed and predicting no change gives 0.44. That supports a large change's direction, and not its size. The other quantities are unchecked. No measured shift was compared for Cs. Measured with Sc alone, in other stacks: −0.05 V for a whole film of its oxide, with fixed charge taken out (Adachi et al., ECS Transactions 11(4), 157, 2007).", "limits": "There is no silicon channel, gate metal or fixed charge, and the layer was put at the interface by hand. The potentials have no explicit long-range electrostatics. PET-MAD's energies favour large dipoles more than r²SCAN's do, so it probably exaggerates differences between layers. The slab's free faces can set its gap. The melt's height is fixed by an assumed volume for each oxide, which the added thickness mostly repeats.", "note": "This is one small glass. Its step scatters from glass to glass by 0.6 to 1.2 V, depending on the layer, so only the mean of many is a prediction. A state's shares are as the DFT code divides it among the atoms, and another division would give other shares.", "zero_of_the_shifts": "The blank only adds HfO₂ to HfO₂, which should shift nothing, yet its vacuum step lies 0.26 ± 0.05 V from that of the stack with no layer, for an unknown cause. So the zero of these shifts is unsure by about that much, and those from the blank were mostly more negative than the measured ones.", "threshold_shift_of_all_cells_V": {"mean": -1.004, "standard_error": 0.094, "cells": 127, "mean_from_the_stack_with_no_layer": -0.738}, "r2SCAN": {"vacuum_step_hafnia_less_silica_eV": 0.431, "slab_gap_eV": 3.391, "highest_filled_state_shares": {"Si": 0.0, "O": 0.92, "Hf": 0.01, "Cs": 0.02, "Sc": 0.05}, "lowest_empty_state_shares": {"Si": 0.22, "O": 0.73, "Hf": 0.0, "Cs": 0.04, "Sc": 0.01}, "threshold_shift_V": -1.974, "largest_force_left_eV_per_angstrom": 0.089, "dopants": {"Cs": {"effective_coordination_number": 6.08, "oxygen_bond_angstrom": 3.173, "share_of_its_oxygens_on_Si": 0.48, "share_of_its_oxygens_on_Hf": 0.43}, "Sc": {"effective_coordination_number": 4.65, "oxygen_bond_angstrom": 2.078, "share_of_its_oxygens_on_Si": 0.0, "share_of_its_oxygens_on_Hf": 0.79}}, "Si_O_Si_bridges": 47, "oxygens_on_one_Si": 2, "O_O_bonds": 0}, "structure_from_the_learned_potentials": {"cell_angstrom": [10.5, 10.5, 30.0], "elements": "Si O Si Si Si O O O O Si O O Si O O O O O Si O O Si O O Si Si O Si O Si O O O O Si O O Si O Si O O O Si Si O Si Si Si O Si O O O Si O O O O O O O O Si O O O O O Si O O Hf O Hf O O O O O O Hf O O O Hf Hf O Hf O O Hf Hf Hf O O Hf O Hf O O Hf Hf Hf O Hf O O O Hf O O Hf Hf Hf O O O O O O Hf O O Hf O O O O O O O O O O Hf O O Hf Hf O O O O O O Cs O Sc Cs O Cs Sc O Sc O O O Sc Cs", "tags": "0000100111000100000111001101100111011011100001101100001110011011110010002212121222122121222221112111211221222211221221211221112222211111121111111111111111111111", "positions_angstrom": [[8.664, 9.329, 6.484], [10.185, 8.838, 6.423], [7.684, 6.596, 6.337], [7.259, 2.282, 8.762], [8.854, 8.527, 11.38], [2.057, 10.131, 6.405], [5.978, 1.662, 7.969], [2.713, 5.569, 11.595], [4.524, 7.428, 12.204], [2.772, 2.363, 9.334], [9.453, 3.037, 5.49], [3.985, 9.291, 7.88], [4.941, 5.082, 6.51], [10.206, 0.116, 9.465], [10.035, 4.465, 7.739], [1.264, 8.725, 8.468], [8.048, 9.364, 8.004], [1.68, 3.224, 8.536], [7.469, 8.053, 8.803], [3.313, 9.678, 12.889], [3.597, 7.279, 9.732], [1.747, 9.814, 12.561], [6.226, 5.941, 5.994], [8.746, 0.332, 5.873], [5.237, 4.363, 9.427], [3.971, 6.423, 11.064], [8.416, 2.32, 7.647], [9.217, 0.803, 10.559], [4.146, 3.176, 9.623], [5.539, 1.998, 6.423], [4.389, 0.881, 6.153], [0.435, 6.128, 12.746], [10.16, 8.155, 10.474], [7.82, 1.401, 10.001], [3.386, 0.126, 7.194], [2.206, 1.959, 10.792], [0.563, 4.95, 10.232], [2.026, 5.938, 6.357], [8.838, 10.141, 11.634], [4.706, 9.093, 12.162], [6.723, 3.682, 9.404], [6.88, 1.986, 5.5], [7.811, 8.13, 5.735], [4.512, 8.522, 9.181], [0.859, 4.606, 8.653], [10.027, 1.993, 11.294], [1.035, 2.112, 11.9], [1.22, 8.806, 6.847], [1.175, 5.097, 11.753], [5.142, 5.327, 10.724], [9.922, 4.499, 6.11], [8.8, 5.603, 5.714], [1.813, 5.718, 7.958], [5.887, 7.891, 8.662], [10.337, 7.401, 13.588], [1.145, 3.622, 12.486], [5.898, 9.648, 13.0], [4.932, 5.23, 8.113], [3.539, 5.602, 5.891], [1.666, 9.642, 10.948], [1.248, 0.851, 12.927], [0.9, 5.006, 5.594], [4.704, 9.46, 10.525], [0.604, 9.282, 9.797], [7.656, 8.07, 10.409], [8.925, 7.775, 12.795], [4.967, 3.49, 6.199], [1.839, 7.519, 6.104], [0.83, 8.719, 13.354], [8.409, 1.913, 6.076], [7.998, 6.759, 7.951], [3.024, 1.074, 8.438], [6.286, 5.264, 22.984], [7.398, 3.514, 22.694], [4.574, 10.486, 20.35], [10.12, 0.011, 22.496], [6.013, 8.745, 20.828], [7.729, 1.765, 24.508], [0.822, 5.194, 20.828], [4.92, 1.761, 24.46], [10.118, 3.507, 22.492], [3.622, 0.011, 24.083], [6.026, 5.246, 20.881], [2.15, 0.01, 22.691], [7.4, 0.016, 22.694], [1.816, 8.929, 18.934], [1.035, 1.761, 22.973], [3.5, 5.334, 20.56], [1.036, 8.761, 22.976], [2.478, 8.762, 24.506], [2.477, 1.764, 24.499], [8.874, 3.511, 24.081], [1.036, 5.26, 22.974], [9.812, 3.485, 20.299], [8.248, 3.517, 18.873], [5.816, 10.407, 18.756], [6.287, 8.765, 22.982], [5.998, 1.829, 20.766], [9.983, 6.749, 20.403], [8.716, 5.201, 20.674], [4.87, 0.014, 22.5], [2.05, 5.27, 19.015], [9.424, 7.189, 17.137], [8.874, 0.013, 24.083], [7.731, 5.262, 24.51], [2.116, 1.742, 19.013], [10.172, 1.762, 24.452], [4.921, 5.262, 24.459], [2.149, 7.011, 22.692], [6.284, 1.764, 22.983], [7.884, 8.487, 17.011], [3.388, 8.841, 20.621], [3.623, 7.01, 24.084], [3.62, 3.511, 24.083], [9.975, 0.192, 20.418], [10.117, 7.01, 22.492], [4.92, 8.761, 24.456], [5.685, 3.98, 18.616], [2.477, 5.261, 24.505], [8.429, 7.307, 19.287], [3.504, 1.708, 20.524], [8.876, 7.011, 24.084], [7.73, 8.767, 24.51], [0.825, 1.841, 20.832], [4.688, 3.564, 20.39], [3.143, 10.446, 18.647], [4.869, 7.012, 22.499], [10.172, 5.259, 24.449], [4.869, 3.511, 22.501], [2.149, 3.513, 22.688], [10.172, 8.756, 24.452], [0.656, 3.39, 18.699], [0.152, 6.123, 18.579], [0.5, 8.695, 20.62], [2.833, 7.137, 18.873], [4.473, 7.112, 20.381], [9.604, 3.292, 15.983], [7.398, 7.015, 22.7], [6.997, 8.748, 18.825], [7.237, 5.351, 19.162], [0.634, 0.284, 18.815], [5.795, 7.013, 18.819], [8.362, 10.108, 19.443], [5.682, 3.65, 15.853], [9.954, 7.114, 15.107], [7.408, 1.593, 17.201], [4.925, 0.253, 15.989], [2.394, 4.934, 16.97], [4.143, 3.738, 17.041], [5.782, 2.07, 12.524], [0.477, 8.455, 17.542], [9.68, 0.219, 15.877], [7.325, 1.5, 19.152], [2.434, 2.204, 16.915], [0.9, 3.533, 16.67], [8.798, 1.799, 20.624], [8.017, 5.611, 17.229], [3.23, 3.532, 18.947], [7.724, 3.448, 16.736], [6.507, 6.732, 14.739]]}, "structure_after_r2SCAN": {"cell_angstrom": [10.5, 10.5, 30.0], "elements": "Si O Si Si Si O O O O Si O O Si O O O O O Si O O Si O O Si Si O Si O Si O O O O Si O O Si O Si O O O Si Si O Si Si Si O Si O O O Si O O O O O O O O Si O O O O O Si O O Hf O Hf O O O O O O Hf O O O Hf Hf O Hf O O Hf Hf Hf O O Hf O Hf O O Hf Hf Hf O Hf O O O Hf O O Hf Hf Hf O O O O O O Hf O O Hf O O O O O O O O O O Hf O O Hf Hf O O O O O O Cs O Sc Cs O Cs Sc O Sc O O O Sc Cs", "tags": "0000100111000100000111001101100111011011100001101100001110011011110010002212121222122121222221112111211221222211221221211221112222211111121111111111111111111111", "positions_angstrom": [[8.664, 9.329, 6.484], [10.185, 8.838, 6.423], [7.684, 6.596, 6.337], [7.259, 2.282, 8.762], [8.863, 8.562, 11.366], [2.057, 10.131, 6.405], [5.978, 1.662, 7.969], [2.801, 5.487, 11.514], [4.522, 7.463, 12.166], [2.791, 2.376, 9.328], [9.453, 3.037, 5.49], [3.985, 9.291, 7.88], [4.941, 5.082, 6.51], [10.236, 0.163, 9.439], [10.035, 4.465, 7.739], [1.264, 8.725, 8.468], [8.048, 9.364, 8.004], [1.68, 3.224, 8.536], [7.469, 8.053, 8.803], [3.41, 9.744, 12.836], [3.599, 7.277, 9.71], [1.852, 9.866, 12.497], [6.226, 5.941, 5.994], [8.746, 0.332, 5.873], [5.257, 4.373, 9.432], [4.018, 6.43, 11.04], [8.416, 2.32, 7.647], [9.247, 0.831, 10.543], [4.154, 3.2, 9.601], [5.539, 1.998, 6.423], [4.389, 0.881, 6.153], [0.521, 6.197, 12.551], [10.172, 8.214, 10.452], [7.846, 1.415, 9.986], [3.386, 0.126, 7.194], [2.202, 1.974, 10.763], [0.566, 4.933, 10.209], [2.026, 5.938, 6.357], [8.855, 10.175, 11.608], [4.781, 9.123, 12.112], [6.741, 3.693, 9.372], [6.88, 1.986, 5.5], [7.811, 8.13, 5.735], [4.512, 8.522, 9.181], [0.859, 4.606, 8.653], [10.045, 2.018, 11.294], [1.063, 2.137, 11.89], [1.22, 8.806, 6.847], [1.249, 5.084, 11.691], [5.228, 5.378, 10.694], [9.922, 4.499, 6.11], [8.8, 5.603, 5.714], [1.813, 5.718, 7.958], [5.887, 7.891, 8.662], [10.465, 7.432, 13.433], [1.184, 3.642, 12.473], [6.037, 9.615, 12.887], [4.932, 5.23, 8.113], [3.539, 5.602, 5.891], [1.737, 9.702, 10.884], [1.311, 0.878, 12.898], [0.9, 5.006, 5.594], [4.728, 9.479, 10.482], [0.629, 9.327, 9.789], [7.676, 8.07, 10.399], [8.996, 7.803, 12.765], [4.967, 3.49, 6.199], [1.839, 7.519, 6.104], [0.931, 8.758, 13.239], [8.409, 1.913, 6.076], [7.998, 6.759, 7.951], [3.024, 1.074, 8.438], [6.668, 5.298, 22.564], [7.78, 3.548, 22.274], [4.937, 10.523, 19.95], [10.501, 0.046, 22.076], [6.38, 8.78, 20.411], [8.11, 1.799, 24.088], [1.205, 5.218, 20.408], [5.302, 1.796, 24.04], [10.5, 3.541, 22.072], [4.004, 0.045, 23.663], [6.378, 5.287, 20.464], [2.532, 0.045, 22.271], [7.781, 0.05, 22.274], [2.184, 8.961, 18.551], [1.416, 1.795, 22.553], [3.864, 5.372, 20.134], [1.418, 8.796, 22.556], [2.86, 8.796, 24.086], [2.859, 1.798, 24.079], [9.256, 3.546, 23.661], [1.418, 5.294, 22.554], [10.192, 3.515, 19.886], [8.626, 3.549, 18.463], [6.187, 10.458, 18.361], [6.669, 8.8, 22.562], [6.369, 1.868, 20.344], [10.359, 6.769, 20.021], [9.09, 5.226, 20.271], [5.252, 0.048, 22.08], [2.428, 5.311, 18.601], [9.737, 7.229, 16.865], [9.255, 0.048, 23.663], [8.112, 5.297, 24.09], [2.482, 1.779, 18.606], [10.554, 1.796, 24.032], [5.302, 5.297, 24.038], [2.53, 7.046, 22.272], [6.666, 1.799, 22.563], [8.197, 8.53, 16.641], [3.751, 8.871, 20.21], [4.004, 7.045, 23.664], [4.002, 3.546, 23.663], [10.347, 0.227, 20.008], [10.499, 7.044, 22.072], [5.302, 8.795, 24.036], [6.058, 3.997, 18.202], [2.859, 5.295, 24.084], [8.791, 7.359, 18.934], [3.87, 1.744, 20.113], [9.258, 7.046, 23.664], [8.112, 8.802, 24.089], [1.199, 1.885, 20.398], [5.056, 3.591, 19.977], [3.512, 10.48, 18.238], [5.251, 7.046, 22.079], [10.554, 5.294, 24.029], [5.251, 3.546, 22.08], [2.531, 3.547, 22.267], [10.554, 8.791, 24.032], [1.027, 3.423, 18.26], [0.504, 6.125, 18.191], [0.87, 8.727, 20.211], [3.208, 7.175, 18.435], [4.843, 7.141, 19.969], [9.967, 3.333, 15.548], [7.78, 7.049, 22.279], [7.358, 8.801, 18.456], [7.598, 5.373, 18.785], [1.01, 0.321, 18.403], [6.16, 7.049, 18.401], [8.751, 10.16, 19.0], [6.032, 3.731, 15.413], [10.24, 7.019, 14.925], [7.737, 1.665, 16.766], [5.142, 0.209, 15.713], [2.791, 4.964, 16.541], [4.496, 3.745, 16.638], [6.641, 2.192, 12.918], [0.83, 8.473, 17.182], [10.038, 0.248, 15.691], [7.692, 1.547, 18.738], [2.813, 2.245, 16.485], [1.274, 3.577, 16.25], [9.174, 1.831, 20.202], [8.34, 5.643, 16.863], [3.594, 3.564, 18.541], [8.118, 3.523, 16.347], [6.479, 6.832, 14.786]]}, "run_times": ["melt and quench of 2 cells with the learned potential PET-MAD, 64 runs (160 atoms): 2,066 to 4,854 s each on 4 vCPUs (AMD EPYC, Intel Xeon).", "r²SCAN relaxation, 127 runs (160 atoms): 124 to 1,353 s each on 16 vCPUs (AMD EPYC, Intel Xeon).", "HSE06 single point, 4 runs (160 atoms): 469 to 1,361 s each on 16 vCPUs (AMD EPYC, Intel Xeon)."]}